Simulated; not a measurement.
{"formula": "HgCdAsBr", "space_group": "Pmma", "property": "electric field gradients and quadrupole couplings", "method": {"name": "r²SCAN+rVV10", "program": "dft", "known_error": "These runs use's own PAW data, which differ from the ground state's."}, "notes": ["The gradients are for atoms at rest. Vzz is the tensor's principal value of largest size. A coupling is the size of eQVzz/h, for the isotope's tabulated quadrupole moment Q (Stone, IAEA, INDC(NDS)-0833, 2021). A site's number counts its element's sites in the structure's order.", "Spin–orbit coupling is left out, which can move the gradients at and beside Hg. In our tests it moved some heavy elements' by next to nothing, and Bi's in Bi₂Se₃ by over half.", "The remaining notes are on the crystal's structure and ground state.", "The gap in r²SCAN+rVV10 is typically 20 to 30% too narrow, by our tests."], "values": {"sites": {"Hg1": {"Vzz_1e21_V_per_m2": -79.8, "asymmetry": 0.02, "Vzz_axis": "towards a neighbouring As", "isotope": "201Hg", "quadrupole_coupling_size_MHz": 746, "highest_NQR_line_MHz": 373}, "Hg2": {"Vzz_1e21_V_per_m2": -74.7, "asymmetry": 0.07, "Vzz_axis": "along a (towards a neighbouring As)", "isotope": "201Hg", "quadrupole_coupling_size_MHz": 699, "highest_NQR_line_MHz": 350}, "Cd": {"Vzz_1e21_V_per_m2": -14.8, "asymmetry": 0.59}, "As": {"Vzz_1e21_V_per_m2": -5.28, "asymmetry": 0.63, "isotope": "75As", "quadrupole_coupling_size_MHz": 39.7, "highest_NQR_line_MHz": 21.1}, "Br1": {"Vzz_1e21_V_per_m2": -16.8, "asymmetry": 0.01, "isotope": "79Br", "quadrupole_coupling_size_MHz": 125, "highest_NQR_line_MHz": 62.6}, "Br2": {"Vzz_1e21_V_per_m2": -15.2, "asymmetry": 0.08, "isotope": "79Br", "quadrupole_coupling_size_MHz": 113, "highest_NQR_line_MHz": 56.7}}}, "structure": {"cell": {"a": 10.923, "b": 4.72, "c": 9.442}, "sites": [["Hg", "2a", 0, 0, 0], ["Hg", "2e", 0.25, 0, 0.2679], ["Cd", "4j", 0.0747, 0.5, 0.7146], ["As", "4i", 0.0215, 0, 0.2652], ["Br", "2f", 0.25, 0.5, 0.5108], ["Br", "2f", 0.25, 0.5, 0.9325]], "relaxed_in": "r²SCAN+rVV10", "starting_structure": "a calculated one from the Materials Project"}, "ground_state": {"method": "r²SCAN+rVV10", "program": "dft", "energy_above_hull_meV_per_atom": 27, "magnetic_order": "none"}, "notes_on_the_results": {"notes": ["We haven't compared a gradient at Hg1 and Hg2 with measurement, so the known error doesn't cover it."]}, "run_times": {"this_property": ["r²SCAN+rVV10 single point with electric field gradients (16 atoms, 84 k-points): 48 s on 4 vCPUs (Intel Xeon)."]}}